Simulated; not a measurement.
{"formula": "ScTiTaO6", "space_group": "P4_2nm", "property": "phonon spectrum", "method": {"name": "harmonic phonons by finite displacements in r²SCAN", "program": "Our DFT code for the forces and phonopy 4.13 for the interpolation, with our own scripts for the force constants and sums", "known_error": "In our tests of r²SCAN, 11 of 136 crystals with a measured structure had an imaginary mode, and in 7 crystals whose lowest mode was at 20i to 73i cm⁻¹, VASP's lay within 9 cm⁻¹ of it."}, "notes": ["The force constants are from frozen waves at 6 distinct wavevectors, on a superlattice that is at least 9 Å across.", "The LO–TO splitting is from Born charges and ε∞ found by perturbation theory in our DFT code with r²SCAN.", "The zone's boundary is listed only where a wave doubles the cell.", "The dispersion's lines are in the reciprocal axes of the conventional cell, and run from Γ up to the wave that doubles the primitive cell. A point with * is interpolated, which is least sure for the lowest branches, and can make a real mode imaginary. At ζ = 0 the longitudinal modes have their shift for that direction. On a superlattice under 10 Å across, a low mode with * can be off by half or more, as one was in our test of HfVGe.", "A negative frequency is an imaginary one.", "The values leave out spin–orbit coupling.", "The remaining notes are on the crystal's structure and ground state.", "The gap in r²SCAN is typically 20 to 30% too narrow, by our tests."], "caution": "Some of these results are doubtful; see the notes after them.", "structure": {"cell": {"a": 4.706, "c": 9.213}, "sites": [["Sc", "2a", 0, 0, 0], ["Ti", "2a", 0, 0, 0.3316], ["Ta", "2a", 0, 0, 0.666], ["O", "4c", 0.1869, 0.1869, 0.4964], ["O", "4c", 0.1999, 0.1999, 0.175], ["O", "4c", 0.2024, 0.2024, 0.8216]], "relaxed_in": "r²SCAN", "starting_structure": "a calculated one from the Alexandria database"}, "values": {"has_imaginary_modes": true, "most_imaginary_frequency_cm-1": -27, "most_imaginary_at": "M", "highest_frequency_cm-1": 841, "optical_frequencies_at_gamma_cm-1": [-8, -8, 120, 130, 130, 135, 184, 184, 204, 212, 230, 235, 235, 252, 252, 270, 270, 275, 307, 307, 309, 320, 341, 341, 370, 379, 391, 391, 400, 408, 415, 415, 429, 437, 437, 485, 485, 493, 493, 502, 506, 534, 551, 551, 602, 603, 708, 712, 722, 806, 841], "frequencies_at_zone_boundary_cm-1": {"M": [-27, -27, 64, 64, 100, 100, 107, 107, 189, 189, 218, 218, 234, 234, 252, 252, 295, 295, 301, 301, 302, 302, 322, 322, 322, 322, 332, 332, 353, 353, 388, 388, 391, 391, 443, 443, 451, 451, 458, 458, 477, 477, 488, 488, 522, 522, 557, 557, 704, 704, 761, 761, 810, 810], "A": [7, 7, 69, 69, 111, 111, 154, 162, 193, 193, 222, 222, 233, 234, 237, 237, 248, 255, 262, 262, 299, 306, 316, 324, 326, 326, 356, 373, 373, 375, 404, 404, 404, 407, 429, 438, 442, 442, 462, 462, 464, 484, 484, 494, 511, 511, 560, 560, 694, 709, 758, 771, 807, 808], "Z": [25, 25, 64, 64, 113, 113, 141, 141, 153, 153, 190, 190, 201, 201, 238, 238, 249, 249, 279, 279, 287, 287, 313, 313, 340, 340, 394, 394, 404, 404, 409, 409, 417, 417, 437, 437, 446, 446, 478, 478, 494, 494, 532, 532, 551, 551, 600, 600, 701, 701, 739, 739, 829, 829], "X": [54, 54, 119, 119, 121, 121, 165, 165, 175, 175, 183, 183, 235, 235, 244, 244, 256, 256, 282, 282, 294, 294, 309, 309, 330, 330, 353, 353, 379, 379, 398, 398, 418, 418, 429, 429, 442, 442, 486, 486, 511, 511, 538, 538, 549, 549, 627, 627, 669, 669, 749, 749, 823, 823], "R": [72, 72, 100, 100, 125, 125, 171, 171, 174, 174, 201, 201, 222, 222, 239, 239, 246, 246, 263, 263, 296, 296, 315, 315, 338, 338, 353, 353, 380, 380, 403, 403, 424, 424, 434, 434, 451, 451, 473, 473, 513, 513, 541, 541, 546, 546, 627, 627, 664, 664, 758, 758, 816, 816]}, "dispersion_cm-1": {"(ζ, 0, 0)": {"ζ = 0": [-8, -8, 0, 0, 0, 120, 130, 132, 135, 184, 204, 212, 230, 230, 235, 250, 252, 266, 270, 275, 305, 307, 309, 320, 338, 341, 370, 378, 379, 391, 396, 400, 408, 415, 429, 436, 437, 438, 485, 487, 493, 502, 506, 534, 550, 551, 602, 603, 708, 712, 722, 790, 806, 841], "ζ = 1/4*": [37, 59, 70, 97, 106, 109, 136, 144, 164, 188, 203, 203, 216, 222, 240, 247, 251, 263, 274, 277, 298, 303, 305, 322, 325, 343, 365, 372, 382, 388, 396, 402, 409, 412, 427, 430, 437, 439, 484, 487, 505, 514, 516, 522, 553, 562, 602, 615, 695, 702, 723, 777, 813, 834], "ζ = 1/2": [54, 54, 119, 119, 121, 121, 165, 165, 175, 175, 183, 183, 235, 235, 244, 244, 256, 256, 282, 282, 294, 294, 309, 309, 330, 330, 353, 353, 379, 379, 398, 398, 418, 418, 429, 429, 442, 442, 486, 486, 511, 511, 538, 538, 549, 549, 627, 627, 669, 669, 749, 749, 823, 823]}, "(ζ, ζ, 0)": {"ζ = 0": [-8, -8, 0, 0, 0, 120, 130, 132, 135, 184, 204, 212, 230, 230, 235, 250, 252, 266, 270, 275, 305, 307, 309, 320, 338, 341, 370, 378, 379, 391, 396, 400, 408, 415, 429, 436, 437, 438, 485, 487, 493, 502, 506, 534, 550, 551, 602, 603, 708, 712, 722, 790, 806, 841], "ζ = 1/4*": [34, 55, 73, 88, 116, 119, 122, 164, 179, 184, 199, 205, 212, 236, 249, 256, 259, 270, 277, 281, 283, 289, 301, 315, 343, 346, 361, 365, 372, 378, 385, 400, 401, 405, 427, 436, 441, 448, 472, 491, 492, 503, 511, 512, 550, 557, 566, 614, 665, 718, 738, 777, 822, 825], "ζ = 1/2": [-27, -27, 64, 64, 100, 100, 107, 107, 189, 189, 218, 218, 234, 234, 252, 252, 295, 295, 301, 301, 302, 302, 322, 322, 322, 322, 332, 332, 353, 353, 388, 388, 391, 391, 443, 443, 451, 451, 458, 458, 477, 477, 488, 488, 522, 522, 557, 557, 704, 704, 761, 761, 810, 810]}, "(0, 0, ζ)": {"ζ = 0": [-8, -8, 0, 0, 0, 120, 130, 130, 135, 184, 184, 204, 212, 235, 235, 252, 252, 270, 270, 275, 303, 307, 307, 320, 341, 341, 370, 379, 391, 391, 400, 408, 415, 415, 429, 437, 437, 485, 485, 493, 493, 500, 504, 534, 551, 551, 601, 602, 703, 708, 722, 752, 813, 841], "ζ = 1/4*": [16, 16, 40, 40, 79, 126, 126, 139, 140, 177, 181, 181, 222, 222, 244, 249, 249, 251, 278, 280, 280, 308, 310, 310, 341, 341, 382, 389, 396, 396, 406, 414, 414, 419, 426, 437, 437, 476, 481, 481, 494, 494, 521, 535, 551, 551, 601, 601, 702, 704, 728, 748, 818, 838], "ζ = 1/2": [25, 25, 64, 64, 113, 113, 141, 141, 153, 153, 190, 190, 201, 201, 238, 238, 249, 249, 279, 279, 287, 287, 313, 313, 340, 340, 394, 394, 404, 404, 409, 409, 417, 417, 437, 437, 446, 446, 478, 478, 494, 494, 532, 532, 551, 551, 600, 600, 701, 701, 739, 739, 829, 829]}}, "density_of_states": {"bin_width_cm-1": 50, "percent_of_modes": [2, 5, 7, 7, 10, 10, 9, 9, 13, 7, 7, 4, 2, 2, 2, 3, 4], "percent_imaginary": 0.1}, "mean_frequency_cm-1": null, "zero_point_energy_meV_per_atom": null, "vibrational_entropy_J_per_K_mol_atoms": null, "isochoric_heat_capacity_J_per_K_mol_atoms": null}, "ground_state": {"method": "r²SCAN", "program": "our DFT code", "energy_above_hull_meV_per_atom": 28, "magnetic_order": "none"}, "notes_on_the_results": {"notes": ["There are imaginary modes at 2 of the 6 wavevectors that were calculated. The lowest calculated mode is 27i cm⁻¹ at M. It has 71% of its kinetic energy on Ta and 28% on Ti, and moves the atoms mostly perpendicular to c. Ti moves furthest. So the crystal would distort at 0 K, unless zero-point motion prevents it. Heat can make such a structure stable, which harmonic phonons can't show.", "The optical frequencies at Γ are without the shift of the longitudinal modes, which takes none above the highest.", "The sums over the modes don't count as values, since they need every mode to be real. With every imaginary mode taken as a real one of the same size, the sums over the zone give a mean frequency of 372 cm⁻¹, a zero-point energy of 69.3 meV per atom, and at 298 K an entropy of 18.3 and a heat capacity of 18.8 J/(K·mol of atoms). The lowest gap in the spectrum runs from 628 to 660 cm⁻¹."]}, "run_times": {"this_property": ["Our DFT code, r²SCAN single point, 19 runs (18 atoms, 64 k-points): 15 to 31 s each on 4 vCPUs (AMD EPYC), summing to 7.9 min.", "Our DFT code, r²SCAN single point, 55 runs (36 atoms, 32 k-points): 12 to 25 s each on 16 vCPUs (AMD EPYC), summing to 16 min.", "Our DFT code, r²SCAN DFPT permittivity and Born charges with their ground state (18 atoms, 64 k-points, further k-points of its own for the field's response): 13 s on 16 vCPUs (AMD EPYC).", "phonopy, phonon spectrum and thermal properties from given force constants (18 atoms): 3 s on 4 vCPUs (AMD EPYC).", "phonopy, phonon density of states from given force constants (18 atoms): 2 s on 4 vCPUs (AMD EPYC).", "phonopy, phonon dispersion from given force constants (18 atoms): 2 s on 4 vCPUs (AMD EPYC).", "Together these used 5.0 vCPU-hours."]}}